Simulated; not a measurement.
{"formula": "SnAsSe3", "space_group": "P6_3mc", "property": "one free layer's structure and bands, and the energy to peel it off the crystal", "method": {"name": "r²SCAN+rVV10", "program": "dft", "known_error": "In our tests its exfoliation energies lay within the wide scatter of measurements for three crystals and 35% under the one measurement for a fourth, and of gapless layers only graphene has been compared, whose work function it put 0.3 eV too low."}, "notes": ["The layer is polar, so its work functions are for its lower face and then its upper one, by the heights in its structure.", "The layer's values leave out spin–orbit coupling.", "The shortest contact between the crystal's layers is Se–Se.", "The layer was relaxed with about 14 Å of vacuum between its images, keeping its symmetry, and wasn't tested for distortions or unstable vibrations. Its cell is converged to about 0.3% by its stress, with any steps made between relaxations in fixed cells.", "The space group and the ground state are the bulk crystal's, as are the sizes of the errors in the later notes, though their warnings about the method hold for the layer too."], "values": {"exfoliation_energy_meV_per_Å2": 21.2, "exfoliation_energy_meV_per_atom": 55, "layer_band_gap_eV": 0.0, "layer_states_at_fermi_level_per_eV_per_atom": 0.46, "layer_work_function_eV": [5.16, 5.12], "layer_step_in_vacuum_level_eV": 0.03, "layer_magnetic_order": "none", "layer_thickness_between_outermost_nuclei_Å": 6.62, "layer_strain_when_freed_percent": -0.4, "layer_spacing_in_the_crystal_Å": 9.48, "shortest_contact_between_layers_Å": 3.64}, "structure": {"free_layer": {"layer_group_in_its_standard_setting": "p3m1", "cell": {"a": 3.842, "b": 3.842, "gamma": 120.0}, "columns": ["element", "x", "y", "height_Å"], "atoms": [["Sn", 0.3333, 0.6667, -1.762], ["As", 0.0, 0.0, 1.887], ["Se", 0.0, 0.0, -3.312], ["Se", 0.6667, 0.3333, 0.154], ["Se", 0.3333, 0.6667, 3.312]], "relaxed_in": "r²SCAN+rVV10"}, "bulk_crystal": {"cell": {"a": 3.86, "c": 18.965}, "sites": [["Sn", "2a", 0, 0, 0], ["As", "2b", "1/3", "2/3", 0.1916], ["Se", "2a", 0, 0, 0.2663], ["Se", "2b", "1/3", "2/3", 0.6], ["Se", "2b", "1/3", "2/3", 0.9182]], "relaxed_in": "r²SCAN+rVV10", "starting_structure": "a calculated one from the Alexandria database"}}, "ground_state": {"method": "r²SCAN+rVV10", "program": "dft", "energy_above_hull_meV_per_atom": 81, "magnetic_order": "none"}, "run_times": {"this_property": ["r²SCAN+rVV10 single point, 5 runs (10 atoms, 784 k-points): 17 to 65 s each on 16 vCPUs (AMD EPYC), summing to 3.0 min.", "r²SCAN+rVV10 single point, 2 runs (5 atoms, cell with vacuum): 11 s (196 k-points) and 12 s (225 k-points) on 4 vCPUs (AMD EPYC).", "r²SCAN+rVV10 relaxation in a fixed cell, 3 runs (5 atoms, 196 k-points, cell with vacuum): from 7 s (5 steps) to 8 s (6 steps) on 16 vCPUs (AMD EPYC), summing to 22 s.", "r²SCAN+rVV10 single point with band energies (5 atoms, 225 k-points, bands at 115 k-points, cell with vacuum): 13 s on 16 vCPUs (AMD EPYC).", "Together these used 58 vCPU-minutes."]}}